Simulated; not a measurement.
{"formula": "BaS2", "space_group": "C2/c", "property": "lattice thermal conductivity", "of": {"temperature_K": 300}, "method": {"name": "the phonons' Boltzmann equation with three-phonon, four-phonon and isotope scattering, and wave-like tunnelling between branches, on forces from r²SCAN+rVV10", "program": "The DFT code, phono3py 4.13 and FourPhonon 1.3, with our own scripts for the force constants", "known_error": "In our test of r²SCAN near 300 K on 44 crystals that are bonded in three dimensions, it lay typically 13% above single crystals' measured values and 50% above polycrystals', and one in ten was off by a factor of 2."}, "notes": ["The conductivity is a mean over directions, for the perfect lattice as it is at 0 K, whether or not that survives to this temperature.", "The force constants were fitted to the forces in 244 randomly displaced supercells, with Born charges found by perturbation theory with r²SCAN.", "The strongest bonds set the cubic forces' share, which says little of a loosely held atom.", "The carriers' medians are weighted by the heat that each mode carries, and that of the free path needn't be the product of the other two. These medians follow whichever modes still carry the heat, so more scattering can raise them.", "Branches are counted from the lowest at each wavevector.", "The phonons' mesh has 1,890 wavevectors, and a listed mode's share of the heat is that of all its equivalent wavevectors together. The modes nearest Γ also stand for the longer waves that the mesh misses, so their shares, and those of the lowest frequencies, depend on the mesh.", "Tunnelling between branches is in the conductivity, and is left out of the shares of the heat and of the medians.", "The grains' walls are taken to scatter every phonon. The values by axis within one grain have the bulk crystal's tunnelling.", "Wavevectors q are in the reciprocal axes of the conventional cell.", "The remaining notes are on the crystal's structure and ground state.", "The gap in r²SCAN+rVV10 is typically 20 to 30% too narrow, by our tests."], "caution": "The crystal's structure or ground state is in some doubt; see the notes after the results.", "values": {"conductivity_W_per_m_K": 3.3, "conductivity_by_axis_W_per_m_K": {"a": 2.9, "b": 3.5, "c": 3.3}, "principal_conductivities_W_per_m_K": [2.9, 3.5, 3.5], "isotopically_pure_conductivity_W_per_m_K": 3.3, "conductivity_in_100_nm_grains_W_per_m_K": 2.3, "conductivity_by_axis_within_one_100_nm_grain_W_per_m_K": {"a": 2.0, "b": 2.5, "c": 2.3}, "frequency_below_which_heat_is_carried_in_100_nm_grains_cm-1": {"50%": 53, "90%": 108}, "percent_of_heat_by_the_lowest_three_branches_in_100_nm_grains": 69, "lattice_thermal_diffusivity_mm2_per_s": 2.5, "isochoric_heat_capacity_MJ_per_m3_K": 1.32, "heat_carriers": {"median_free_path_nm": 24, "median_speed_km_per_s": 1.9, "median_lifetime_ps": 12, "percent_of_heat_capacity_that_carries_half_the_heat": 2.2}, "frequency_below_which_heat_is_carried_cm-1": {"50%": 42, "90%": 99}, "percent_of_heat_by_frequency_cm-1": {"0 to 20": 18, "20 to 40": 30, "40 to 60": 22, "60 to 80": 14, "80 to 100": 8, "100 to 120": 5, "over 120": 5}, "percent_of_heat_by_branch": {"1": 23, "2": 25, "3": 30, "4": 5, "5": 6, "6": 4, "7 to 18": 8}, "modes_that_carry_the_most_heat": [{"branch": 3, "at": "q = (0, 1/15, 0)", "equivalent_wavevectors": 2, "frequency_cm-1": 17, "speed_km_per_s": 3.7, "lifetime_ps": 140, "percent_of_heat": 2.6}, {"branch": 3, "at": "q = (0, 0, 1/9)", "equivalent_wavevectors": 2, "frequency_cm-1": 19, "speed_km_per_s": 4.0, "lifetime_ps": 120, "percent_of_heat": 2.6}, {"branch": 3, "at": "q = (1/7, 0, 0)", "equivalent_wavevectors": 2, "frequency_cm-1": 23, "speed_km_per_s": 4.0, "lifetime_ps": 62, "percent_of_heat": 1.5}, {"branch": 3, "at": "q = (1/7, 1/15, −1/9)", "equivalent_wavevectors": 4, "frequency_cm-1": 27, "speed_km_per_s": 3.8, "lifetime_ps": 42, "percent_of_heat": 1.5}, {"branch": 2, "at": "q = (0, 1/15, 1/9)", "equivalent_wavevectors": 4, "frequency_cm-1": 12, "speed_km_per_s": 1.8, "lifetime_ps": 180, "percent_of_heat": 1.3}, {"branch": 3, "at": "q = (1/7, 0, −1/9)", "equivalent_wavevectors": 2, "frequency_cm-1": 23, "speed_km_per_s": 4.1, "lifetime_ps": 49, "percent_of_heat": 1.3}, {"branch": 3, "at": "q = (0, 1/15, 1/9)", "equivalent_wavevectors": 4, "frequency_cm-1": 28, "speed_km_per_s": 4.1, "lifetime_ps": 30, "percent_of_heat": 1.2}, {"branch": 3, "at": "q = (1/7, 1/15, 0)", "equivalent_wavevectors": 4, "frequency_cm-1": 29, "speed_km_per_s": 3.7, "lifetime_ps": 29, "percent_of_heat": 1.0}], "heat_capacity_weighted_anharmonic_linewidth_percent_of_frequency": 2.1, "cubic_forces_at_classical_thermal_displacements_percent_of_harmonic": 24, "four_phonon_percent_of_heat_carrying_phonons_scattering": 10, "tunnelling_percent_of_conductivity": 3}, "structure": {"cell": {"a": 9.302, "b": 4.739, "c": 9.03, "beta": 118.32}, "sites": [["Ba", "4e", 0, 0.1437, 0.25], ["S", "8f", 0.1612, 0.353, 0.0221]], "relaxed_in": "r²SCAN+rVV10", "starting_structure": "a measured one from the Crystallography Open Database"}, "ground_state": {"method": "r²SCAN+rVV10", "program": "dft", "energy_above_hull_meV_per_atom": 6, "magnetic_order": "none"}, "notes_on_the_results": {"notes": ["The direction of the lowest principal value lies 6° from a.", "The conductivity would be 12% higher without four-phonon scattering, and 1% lower in the relaxation-time approximation.", "Our own correction for the longest sound waves, which phono3py's mesh samples poorly, gives 9% of the conductivity.", "Tunnelling isn't calculated again for the mean values without four-phonon scattering, with one isotope of each element and in grains, but is held at 0.10 W/(m K).", "By the fitted force constants, the lowest optical mode at Γ is 69 cm⁻¹, moving the atoms mostly along a, with 92% of its kinetic energy on Ba; and the lowest mode of the waves that double the cell, at q = (0, 0, 1/2), is 30 cm⁻¹, with 75% of its kinetic energy on Ba and 25% on S. Under 40 cm⁻¹ the fit can be off by tens of cm⁻¹, and can hide a weak instability.", "A separate calculation of its harmonic spectrum, by frozen waves, found no imaginary mode at its own wavevectors.", "The remaining notes are on the crystal's structure and ground state.", "Learned potentials relaxed some other structures of this formula and put them higher, and DFT didn't calculate them, so one may still be lower."]}, "run_times": {"this_property": ["Drawing of randomly displaced supercells: 2 s on 4 vCPUs (AMD EPYC).", "r²SCAN+rVV10 single point, 96 runs: from 5 s (30 atoms, 8 k-points) to 25 s (30 atoms, 2×2×2 k-mesh) on 16 vCPUs (Intel Xeon), summing to 16 min.", "r²SCAN+rVV10 single point, 152 runs: from 14 s (18 atoms, 2×2×2 k-mesh) to 62 s (18 atoms, 16 k-points) on 4 vCPUs (Intel Xeon), summing to 1.7 h.", "r²SCAN DFPT permittivity and Born charges with their ground state (6 atoms, 98 k-points, further k-points of its own for the field's response): 14 s on 16 vCPUs (AMD EPYC).", "phono3py and FourPhonon, phonon Boltzmann transport with three-phonon scattering and randomly sampled four-phonon processes, after a fit of force constants to given forces (6 atoms, 1,890 three-phonon q-points): 6.2 min on 16 vCPUs (Intel Xeon).", "Together these used 13 vCPU-hours."]}}